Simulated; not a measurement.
{"formula": "RbFe(SeO3)(SeO4)", "space_group": "R-3m", "property": "band gap and magnetic moments under pressure", "method": {"name": "r²SCAN+U (U = 2.5 eV on Fe), from cells of slightly less and more volume with the shape and atoms relaxed, at 0 K", "program": "dft", "known_error": "In our tests of r²SCAN on nine mostly stiff crystals without moments, the gap's dE/d ln V was on average 1.0 eV from the measured one and its dE/dP 7 meV per GPa, though a soft crystal's error per GPa can be many times that, and those tests say nothing of a magnet's slopes."}, "notes": ["The remaining notes are on the crystal's structure and ground state.", "In our tests on oxides, the gap in r²SCAN with a U missed measured ones by 0.5 eV on average, and was about as often too wide as too narrow.", "r²SCAN+U can choose the wrong magnetic order, or give one to a crystal that really has none."], "caution": "Some of these results are doubtful; see the notes after them.", "structure": {"cell": {"a": 5.447, "c": 40.867}, "sites": [["Rb", "3a", 0, 0, 0], ["Rb", "3b", 0, 0, 0.5], ["Fe", "6c", 0, 0, 0.0981], ["Se", "6c", 0, 0, 0.2289], ["Se", "6c", 0, 0, 0.385], ["O", "6c", 0, 0, 0.3455], ["O", "18h", 0.1594, 0.8406, 0.791], ["O", "18h", 0.1646, 0.8354, 0.6012]], "relaxed_in": "r²SCAN+U (U = 2.5 eV on Fe)", "starting_structure": "a measured one from the Crystallography Open Database"}, "values": {"gap_slope_with_pressure_meV_per_GPa": 1.1, "gap_slope_with_log_volume_eV": -0.02, "least_direct_gap_slope_with_log_volume_eV": -0.05, "log_moment_slope_with_log_volume": 0.01, "hydrostatic_bulk_modulus_GPa": 22.4}, "ground_state": {"method": "r²SCAN+U", "program": "dft", "energy_above_hull_meV_per_atom": 0, "band_gap_eV": 2.65, "magnetic_order": "antiferromagnetic"}, "notes_on_the_results": {"notes": ["With 2% less and more volume (steps of 0.02 in ln V), and the shape and atoms relaxed, in the same magnetic order, the pressure changes by +0.48 and −0.42 GPa, which is a bulk modulus of 22.4 GPa. Each 1% of volume changes a by 0.05% and c by 0.89%.", "The r²SCAN+U gap changes by 0 meV when squeezed and by −1 meV when stretched, so dE/d ln V is −0.02 eV and dE/dP is 1.1 meV per GPa.", "The least direct gap changes by +1 meV when squeezed and by −1 meV when stretched, so its dE/d ln V is −0.05 eV and its dE/dP is 2.4 meV per GPa.", "The integral of the spin density's size, which is 0.45 μB per atom, changes by −0.02% when squeezed and by +0.01% when stretched, so d ln m/d ln V is 0.01.", "A small strain leads to a lower energy, so the structure may be unstable, and these results are for it with its symmetry kept.", "A slope of under 1 eV in the volume is within the method's error, so even its sign is unsure.", "The remaining notes are on the crystal's structure and ground state.", "A non-collinear magnetic order, of which none was calculated, is likely to be lower."]}, "run_times": {"this_property": ["r²SCAN+U relaxation in a fixed cell, 7 runs (44 atoms, 60 k-points, spin-polarised): from 83 s (5 steps) to 2.2 min (7 steps) on 16 vCPUs (AMD EPYC), summing to 11 min.", "r²SCAN+U single point with band energies, 3 runs (44 atoms, 60 k-points, bands at 26 k-points, spin-polarised): 51 to 65 s each on 16 vCPUs (AMD EPYC), summing to 2.9 min.", "Together these used 3.8 vCPU-hours."]}}